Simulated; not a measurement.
{"formula": "Ag2Mo2O7", "space_group": "P-1", "property": "the electronic and static permittivities, Born charges and optical vibrations at Γ", "method": {"name": "the dielectric response, starting from the crystal as relaxed in PBE+U (U = 4.38 eV on Mo)", "program": "our DFT code", "run_in": "PBE+U", "as_run": ["Our DFT code calculated the response to a field and the vibrations at Γ by perturbation theory in PBE+U, for the relaxed crystal."], "by_quantity": ["birefringence: PBE+U, of the electrons alone, at long wavelengths; in size", "refractive index: PBE+U, of the electrons alone, at long wavelengths"], "in_general": "Perturbation theory gives the electronic permittivity and, except in most magnets, the Born charges. Where it can't take the ground state's functional, another stands in. Harmonic vibrations give the ions' part. Against measurements, r²SCAN's electronic permittivity was typically 5% off (HSE06's 2%), at worst 31% high or 66% low, and the top frequency 3%. Across 120 crystals, r²SCAN's static permittivity was typically 4% off below 20, and 21% above. Our DFT code gives the electrons' response and force constants. A repeat uses VASP. Our own scripts take slopes where runs give only forces or Berry phases, impose symmetry and sum rules, find the modes, and apply Gonze and Lee's formulas."}, "notes": ["Our DFT code calculated the response to a field and the vibrations at Γ by perturbation theory in PBE+U, for the relaxed crystal."], "structure": {"cell": {"a": 6.083, "b": 7.944, "c": 7.667, "alpha": 116.43, "beta": 93.43, "gamma": 100.95}, "sites": [["Ag", "2i", 0.3753, 0.3131, 0.2988], ["Ag", "2i", 0.1742, 0.7013, 0.5086], ["Mo", "2i", 0.1709, 0.7028, -0.0036], ["Mo", "2i", 0.3561, 0.2727, 0.7708], ["O", "2i", 0.1024, 0.363, 0.9112], ["O", "2i", 0.0523, 0.6246, 0.747], ["O", "2i", 0.2596, 0.0335, 0.7156], ["O", "2i", 0.2681, 0.2843, 0.5533], ["O", "2i", 0.3367, 0.7079, 0.2519], ["O", "2i", 0.2366, 0.9497, 0.0967], ["O", "2i", 0.5396, 0.3737, 0.0714]], "relaxed_in": "PBE+U (U = 4.38 eV on Mo)", "starting_structure": "a measured one from the Crystallography Open Database"}, "values": {"electronic_permittivity": 5.68, "static_permittivity": 15.0, "refractive_index": 2.384, "birefringence": 0.328, "lowest_optical_vibration_at_Γ_in_cm⁻¹": 31, "highest_vibration_at_Γ_without_the_longitudinal_shift_in_cm⁻¹": 937, "highest_vibration_at_Γ_with_the_longitudinal_shift_in_cm⁻¹": 962}, "notes_on_the_results": {"notes": ["Electronic permittivity ε∞, with the ions held: principal values of 4.89, 5.72 and 6.45, with a mean of 5.68. Well below the gap and above the vibrations, the mean gives a refractive index of 2.384, and the birefringence is 0.328.", "Born charges in e, as means over directions, with their range over an element's sites: Ag +1.38 to +1.39, Mo +5.46 to +5.70, O −2.87 to −1.40.", "Static permittivity, with the ions free and the cell held: principal values of 10.4, 11.4 and 23.2, with a mean of 15.0. Of the 9.32 that the ions add to the mean, 1.73 comes from the vibration at 47 cm⁻¹ (kinetic energy 80% Ag and 12% Mo), 1.03 from that at 54 cm⁻¹ (73% Ag, 16% Mo and 10% O) and 0.90 from that at 506 cm⁻¹ (92% O). The polar vibrations' mean frequency, weighted by what each adds and taken over inverse squares, is 84 cm⁻¹.", "Optical vibrations at Γ, without the longitudinal shift, run from 31 to 937 cm⁻¹, and number 63. The lowest one's kinetic energy is 89% Ag, and the highest one's 86% O and 14% Mo. With the field that a long polar wave brings, the highest frequency in any direction is 962 cm⁻¹."]}, "run_times": {"this_calculation": ["Our DFT code, PBE+U DFPT Γ-point phonons, permittivity and Born charges with their ground state (22 atoms, 60 k-points, 96-point k-mesh for the field's response in a reduced basis): 34 min on 16 vCPUs (AMD EPYC)."]}}